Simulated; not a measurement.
{"formula": "NaPtIn5", "space_group": "P4/mmm", "property": "Bader charges", "method": {"name": "r²SCAN, with Bader's analysis of the density", "program": "our DFT code", "known_error": "In our tests on over 100 crystals, our DFT code's and VASP's mean charges of an element differed by 0.01 e in the median, and by about 0.3 e at most, in perchlorates, where our DFT code's match a calculation with all the electrons."}, "notes": ["Sites are numbered by element in the order of the structure's list, and are given only where an element's atoms differ by 0.05 e or more.", "A Bader charge is not an oxidation state: in a salt it's usually smaller, and in an alloy it also counts how the atoms share the space.", "Our own script averages the atoms' charges, and gives any maximum of the density on a bond between two like atoms of a non-metal or metalloid to those atoms.", "Electrons between the atoms, as in an electride, count as an atom's unless the density has a maximum there.", "The values leave out spin–orbit coupling."], "values": {"mean_charges_e": {"Na": 0.81, "Pt": -1.31, "In": 0.1}, "charges_of_unlike_sites_e": {"In1": -0.34, "In2": 0.21}, "mean_basin_volumes_Å3": {"Na": 8.9, "Pt": 25.9, "In": 25.9}}, "structure": {"cell": {"a": 4.689, "c": 7.464}, "sites": [["Na", "1a", 0, 0, 0], ["Pt", "1b", 0, 0, 0.5], ["In", "1c", 0.5, 0.5, 0], ["In", "4i", 0, 0.5, 0.2941]], "relaxed_in": "r²SCAN", "starting_structure": "a calculated one from the Alexandria database"}, "ground_state": {"method": "r²SCAN", "program": "our DFT code", "energy_above_hull_meV_per_atom": 33, "magnetic_order": "none"}, "run_times": {"this_property": ["Our DFT code, r²SCAN single point with Bader charges (7 atoms, 576 k-points): 21 s on 4 vCPUs (Intel Xeon)."]}}